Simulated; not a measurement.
{"formula": "C20H22AuF6N2O6Sb", "space_group": "P-1", "property": "electric field gradients and quadrupole couplings", "method": {"name": "r²SCAN+rVV10", "program": "dft", "known_error": "These runs use's own PAW data, which differ from the ground state's."}, "notes": ["The gradients are for atoms at rest. Vzz is the tensor's principal value of largest size. A coupling is the size of eQVzz/h, for the isotope's tabulated quadrupole moment Q (Stone, IAEA, INDC(NDS)-0833, 2021). A site's number counts its element's sites in the structure's order.", "Spin–orbit coupling is left out, which can move the gradients at and beside Au and Sb. In our tests it moved some heavy elements' by next to nothing, and Bi's in Bi₂Se₃ by over half.", "Our tests had no ²H, and no ¹⁴N in a molecule. Where water or a CH₃, NH₃ or NH₄ group turns, a measured coupling is an average, and can be far smaller.", "The remaining notes are on the crystal's structure and ground state.", "In a crystal of molecules, the gap in r²SCAN+rVV10 was typically 35 to 45% narrower than by G₀W₀ in our tests."], "caution": "Some of these results are doubtful; see the notes after them.", "values": {"sites": {"N": {"Vzz_1e21_V_per_m2": 2.99, "asymmetry": 0.5, "isotope": "14N", "quadrupole_coupling_size_MHz": 1.48, "highest_NQR_line_MHz": 1.3}, "H1": {"Vzz_1e21_V_per_m2": 2.65, "asymmetry": 0.1, "isotope": "2H", "quadrupole_coupling_size_MHz": 0.183, "highest_NQR_line_MHz": 0.142}, "H2": {"Vzz_1e21_V_per_m2": 2.61, "asymmetry": 0.09, "isotope": "2H", "quadrupole_coupling_size_MHz": 0.18, "highest_NQR_line_MHz": 0.139}, "H3": {"Vzz_1e21_V_per_m2": 2.56, "asymmetry": 0.09, "isotope": "2H", "quadrupole_coupling_size_MHz": 0.177, "highest_NQR_line_MHz": 0.137}, "H4": {"Vzz_1e21_V_per_m2": 2.61, "asymmetry": 0.1, "isotope": "2H", "quadrupole_coupling_size_MHz": 0.181, "highest_NQR_line_MHz": 0.14}, "H5": {"Vzz_1e21_V_per_m2": 2.58, "asymmetry": 0.09, "isotope": "2H", "quadrupole_coupling_size_MHz": 0.178, "highest_NQR_line_MHz": 0.138}, "H6": {"Vzz_1e21_V_per_m2": 2.58, "asymmetry": 0.09, "isotope": "2H", "quadrupole_coupling_size_MHz": 0.178, "highest_NQR_line_MHz": 0.138}, "H7": {"Vzz_1e21_V_per_m2": 2.56, "asymmetry": 0.09, "isotope": "2H", "quadrupole_coupling_size_MHz": 0.177, "highest_NQR_line_MHz": 0.137}, "H8": {"Vzz_1e21_V_per_m2": 2.78, "asymmetry": 0.14, "isotope": "2H", "quadrupole_coupling_size_MHz": 0.192, "highest_NQR_line_MHz": 0.151}, "H9": {"Vzz_1e21_V_per_m2": 2.64, "asymmetry": 0.1, "isotope": "2H", "quadrupole_coupling_size_MHz": 0.183, "highest_NQR_line_MHz": 0.142}, "H10": {"Vzz_1e21_V_per_m2": 2.61, "asymmetry": 0.08, "isotope": "2H", "quadrupole_coupling_size_MHz": 0.181, "highest_NQR_line_MHz": 0.139}, "H11": {"Vzz_1e21_V_per_m2": 2.81, "asymmetry": 0.12, "isotope": "2H", "quadrupole_coupling_size_MHz": 0.194, "highest_NQR_line_MHz": 0.152}, "Au": {"Vzz_1e21_V_per_m2": -62.2, "asymmetry": 0.2, "Vzz_axis": "towards a neighbouring N", "isotope": "197Au", "quadrupole_coupling_size_MHz": 823, "highest_NQR_line_MHz": 414}, "Sb": {"Vzz_1e21_V_per_m2": -0.98, "asymmetry": 0.91, "isotope": "121Sb", "quadrupole_coupling_size_MHz": 12.9, "highest_NQR_line_MHz": 3.47}, "C1": {"Vzz_1e21_V_per_m2": 4.87, "asymmetry": 0.05}, "C2": {"Vzz_1e21_V_per_m2": 4.97, "asymmetry": 0.09}, "C3": {"Vzz_1e21_V_per_m2": -4.11, "asymmetry": 0.2}, "C4": {"Vzz_1e21_V_per_m2": -3.31, "asymmetry": 0.22}, "C5": {"Vzz_1e21_V_per_m2": 1.83, "asymmetry": 0.28}, "C6": {"Vzz_1e21_V_per_m2": 5.06, "asymmetry": 0.1}, "C7": {"Vzz_1e21_V_per_m2": 0.9, "asymmetry": 0.83}, "C8": {"Vzz_1e21_V_per_m2": -3.76, "asymmetry": 0.39}, "C9": {"Vzz_1e21_V_per_m2": 0.82, "asymmetry": 0.53}, "C10": {"Vzz_1e21_V_per_m2": -3.32, "asymmetry": 0.41}, "O1": {"Vzz_1e21_V_per_m2": 16.9, "asymmetry": 0.62, "isotope": "17O", "quadrupole_coupling_size_MHz": 10.5, "highest_NQR_line_MHz": 2.95}, "O2": {"Vzz_1e21_V_per_m2": 16.6, "asymmetry": 0.52, "isotope": "17O", "quadrupole_coupling_size_MHz": 10.3, "highest_NQR_line_MHz": 2.94}, "O3": {"Vzz_1e21_V_per_m2": 16.7, "asymmetry": 0.57, "isotope": "17O", "quadrupole_coupling_size_MHz": 10.3, "highest_NQR_line_MHz": 2.93}, "F1": {"Vzz_1e21_V_per_m2": 14.8, "asymmetry": 0.04}, "F2": {"Vzz_1e21_V_per_m2": 14.9, "asymmetry": 0.01}, "F3": {"Vzz_1e21_V_per_m2": 14.9, "asymmetry": 0.03}}}, "structure": {"cell": {"a": 7.283, "b": 8.649, "c": 10.545, "alpha": 97.42, "beta": 108.35, "gamma": 103.72}, "sites": [["N", "2i", 0.1789, 0.898, 0.9429], ["H", "2i", 0.0367, 0.3308, 0.9428], ["H", "2i", 0.0705, 0.3585, 0.3146], ["H", "2i", 0.0835, 0.2801, 0.7882], ["H", "2i", 0.1375, 0.5585, 0.4185], ["H", "2i", 0.2083, 0.9405, 0.2465], ["H", "2i", 0.2787, 0.3117, 0.9512], ["H", "2i", 0.2709, 0.4174, 0.4771], ["H", "2i", 0.3007, 0.2156, 0.336], ["H", "2i", 0.3819, 0.8241, 0.2967], ["H", "2i", 0.4131, 0.0108, 0.4066], ["H", "2i", 0.4183, 0.3596, 0.7833], ["Au", "1a", 0, 0, 0], ["Sb", "1b", 0, 0, 0.5], ["C", "2i", 0.1492, 0.3493, 0.8942], ["C", "2i", 0.1944, 0.46, 0.3878], ["C", "2i", 0.2676, 0.8314, 0.8931], ["C", "2i", 0.3385, 0.5771, 0.8391], ["C", "2i", 0.3697, 0.7445, 0.8351], ["C", "2i", 0.3652, 0.9458, 0.3006], ["C", "2i", 0.3988, 0.2708, 0.2856], ["C", "2i", 0.4278, 0.4343, 0.2762], ["C", "2i", 0.4393, 0.4876, 0.7837], ["C", "2i", 0.4972, 0.8183, 0.769], ["O", "2i", 0.2072, 0.5205, 0.8993], ["O", "2i", 0.3336, 0.5295, 0.3252], ["O", "2i", 0.493, 0.0266, 0.2351], ["F", "2i", 0.0466, 0.9838, 0.6841], ["F", "2i", 0.1117, 0.8266, 0.4729], ["F", "2i", 0.259, 0.1535, 0.5531]], "relaxed_in": "r²SCAN+rVV10", "starting_structure": "a measured one from the Crystallography Open Database"}, "ground_state": {"method": "r²SCAN+rVV10", "program": "dft", "energy_above_hull_meV_per_atom": 284, "magnetic_order": "none"}, "notes_on_the_results": {"notes": ["By Löwdin's projections in the DFT code, Au's d orbitals hold 9.48 electrons, and dxy + dx²−y² − (dxz + dyz)/2 − dz² is +0.43, with z along the axis of Vzz. These counts move charge from anions to cations, so they compare only between sites with like neighbours, and to about 0.03 electron. A positive imbalance makes Vzz more positive, but uneven p orbitals, which aren't counted, often outweigh it.", "The gradient at Au is less sure than the known error says. Those of linear gold(I) were 11 to 38% too small, and those of square-planar gold(III) up to 1.9 mm/s off, most of all where the measured one is near zero.", "Where the asymmetry is near 1, Vzz's sign and axis say little.", "The remaining notes are on the crystal's structure and ground state.", "Its volume ends 5% smaller than in the measured structure from which it began. The calculation leaves out thermal and zero-point expansion."]}, "run_times": {"this_property": ["r²SCAN+rVV10 single point with electric field gradients (58 atoms, 75 k-points): 92 s on 4 vCPUs (Intel Xeon).", "r²SCAN+rVV10 single point (58 atoms, 75 k-points): 29 s on 16 vCPUs (AMD EPYC).", "Together these used 14 vCPU-minutes."]}}